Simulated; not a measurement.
{"formula": "Cu2MnSnS4", "space_group": "I-42m", "property": "core-level binding energy in X-ray photoemission", "of": {"line": "Sn 3d5/2"}, "method": {"name": "HSE06 without the valence electrons' spin–orbit coupling, with a core electron taken out of one atom in a supercell of 48 atoms, and the valence electrons relaxed (ΔSCF)", "program": "dft", "known_error": "In our tests without moments, this calculation in HSE06 put 15 measured lines of elements past Ti too low by 0.4 to 2.8 eV, so only differences between one element's crystals should be set against measurements."}, "notes": ["The spins were started in the crystal's antiferromagnetic order.", "Counted from the valence band's top, an energy tells as much of that top as of the atom's charge, and a spectrum that is counted from the Fermi level would lie higher.", "The energies are the calculation's own, with no measured line to set their scale. In the supercell, the DFT code's search for a lower state of the electrons was off. Satellites, vibrations and surfaces are left out.", "The remaining notes are on the crystal's structure and ground state.", "r²SCAN can choose the wrong magnetic order, or give one to a crystal that really has none."], "caution": "The crystal's structure or ground state is in some doubt; see the notes after the results.", "values": {"binding_energy_from_the_valence_band_top_eV": 483.27, "counted_from": "the valence band's top"}, "structure": {"cell": {"a": 5.485, "c": 10.806}, "sites": [["Cu", "4d", 0, 0.5, 0.25], ["Mn", "2a", 0, 0, 0], ["Sn", "2b", 0, 0, 0.5], ["S", "8i", 0.2482, 0.2482, 0.1349]], "relaxed_in": "r²SCAN", "starting_structure": "a calculated one from the Materials Project"}, "ground_state": {"method": "r²SCAN", "program": "dft", "energy_above_hull_meV_per_atom": 8, "magnetic_order": "antiferromagnetic"}, "notes_on_the_results": {"notes": ["The same calculation in plain r²SCAN gives 486.12 eV. Part of that difference is the core's own, and alike in all of the element's crystals.", "The hole leaves the supercell charged. The DFT code adds 0.19 eV for its periodic images, with the electrons' permittivity of 10.6 to 11.8 that it gives in PBEsol+U.", "The remaining notes are on the crystal's structure and ground state.", "Without a U, the gap in r²SCAN of a compound with moments on an open d shell can be several times too narrow."]}, "run_times": {"this_property": ["HSE06 single point (16 atoms, 24 k-points, spin-polarised): 60 s on 16 vCPUs (AMD EPYC).", "PBEsol+U DFPT permittivity and Born charges with their ground state (16 atoms, 120 k-points, 240-point k-mesh for the density and further k-points of its own for the field's response, spin-polarised): 3.8 min on 32 vCPUs (AMD EPYC).", "pydefect, image-charge correction: 2 s on 4 vCPUs (Intel Xeon).", "HSE06 ΔSCF core-level binding energy from a ground state and a core-hole run (48 atoms, 8 k-points, spin-polarised): 78 min on 32 vCPUs (AMD EPYC).", "r²SCAN single point (16 atoms, 24 k-points, spin-polarised): 17 s on 4 vCPUs (AMD EPYC).", "r²SCAN ΔSCF core-level binding energy from a ground state and a core-hole run (48 atoms, 8 k-points, spin-polarised): 3.3 min on 16 vCPUs (AMD EPYC).", "Together these used 45 vCPU-hours."]}}